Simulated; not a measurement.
{"material": "amorphous Ge₃₆As₂₀Se₂₅Te₁₉", "nominal_atomic_percent": {"As": 20.0, "Ge": 36.0, "Se": 25.0, "Te": 19.0}, "how_its_cells_were_made": "A learned potential (a NEP) cooled 6 melts of about 100 atoms (starting temperature 1200 K) at 0.7 K/ps, under 0.3 GPa, and another, PET-MAD, annealed them. VASP, in r²SCAN+rVV10 without spin, then relaxed each glass's atoms and volume at 0 K. The melts were cooled under a load, which was chosen to bring six trial glasses near their measured densities. So fast a quench leaves more disorder than a real glass has, and the composition may really crystallise or unmix.", "cell": "Number 6 of 6. One cell's values scatter about the glass's.", "atoms_in_the_cell": {"As": 20, "Ge": 36, "Se": 25, "Te": 19}, "structure": {"method": "A learned potential's quench, last relaxed in r²SCAN+rVV10 by our DFT code.", "cubic_cell_side_angstrom": 14.264, "positions_angstrom": {"As": [[1.41, 7.15, 3.73], [8.64, 10.14, 12.49], [7.41, 13.4, 7.5], [5.75, 11.5, 7.81], [0.86, 6.7, 1.4], [13.93, 13.61, 5.65], [9.36, 12.31, 6.34], [13.65, 8.92, 12.98], [5.61, 4.78, 8.95], [2.81, 5.56, 2.42], [9.38, 3.18, 10.05], [9.52, 5.22, 11.55], [6.94, 10.07, 9.41], [7.07, 11.63, 11.25], [6.09, 6.35, 10.8], [11.94, 12.15, 10.99], [0.14, 0.06, 12.61], [12.11, 0.85, 4.98], [8.37, 7.04, 10.38], [12.83, 12.6, 8.72]], "Ge": [[4.99, 1.3, 1.78], [0.86, 6.38, 7.91], [0.76, 0.49, 3.67], [1.05, 1.75, 11.02], [7.78, 3.99, 12.8], [10.44, 6.35, 3.59], [2.03, 0.29, 14.17], [13.2, 2.53, 2.99], [5.66, 4.52, 14.05], [10.55, 10.11, 10.87], [4.09, 13.15, 13.66], [13.91, 10.79, 11.4], [6.72, 0.69, 3.58], [4.47, 1.14, 6.47], [4.67, 11.61, 11.73], [4.28, 11.6, 1.34], [11.19, 2.7, 13.7], [12.56, 10.3, 7.98], [5.08, 8.54, 10.08], [4.31, 7.42, 1.8], [3.5, 3.66, 13.03], [13.38, 11.61, 4.27], [13.4, 4.91, 1.66], [10.16, 13.72, 4.44], [4.0, 12.36, 3.75], [12.16, 12.38, 0.74], [0.22, 4.11, 11.46], [0.95, 9.79, 3.44], [0.29, 5.64, 5.43], [5.15, 6.54, 7.35], [3.38, 3.53, 6.36], [10.71, 13.59, 7.94], [7.7, 12.66, 1.28], [9.17, 6.31, 8.06], [7.57, 7.34, 4.23], [14.17, 3.15, 7.62]], "Se": [[11.41, 6.35, 1.47], [9.08, 3.14, 0.39], [7.42, 2.28, 11.16], [6.37, 10.62, 0.82], [7.71, 4.32, 7.96], [2.16, 2.64, 0.53], [5.68, 6.93, 14.18], [0.4, 1.08, 8.88], [10.37, 9.51, 8.56], [9.52, 8.57, 3.71], [4.34, 5.54, 5.39], [5.81, 3.66, 1.97], [3.71, 9.4, 11.84], [5.48, 8.34, 3.71], [12.76, 9.67, 5.71], [9.06, 1.02, 3.07], [12.32, 1.34, 1.02], [11.64, 8.2, 11.88], [3.26, 0.4, 4.17], [8.35, 5.16, 3.79], [2.16, 4.3, 8.35], [11.16, 11.91, 3.11], [6.33, 2.22, 5.37], [1.36, 12.42, 11.78], [3.64, 8.17, 8.18]], "Te": [[7.35, 7.94, 6.8], [12.73, 4.84, 13.31], [9.65, 12.3, 13.61], [1.4, 3.34, 4.62], [6.32, 0.23, 13.82], [6.51, 12.47, 4.49], [0.35, 9.37, 9.32], [11.93, 5.28, 5.45], [3.67, 1.87, 11.14], [12.77, 9.77, 1.0], [4.04, 12.73, 9.4], [11.32, 1.69, 11.35], [13.08, 4.99, 9.4], [8.88, 13.66, 9.75], [11.05, 1.79, 7.15], [0.96, 12.9, 1.73], [2.67, 9.51, 1.15], [2.16, 5.73, 12.13], [2.66, 10.81, 5.3]]}}, "density": {"method": "The volume that VASP's r²SCAN+rVV10 gave after the learned potential's quench.", "known_error": "It was about 4% under the measured density in 32 chalcogenide glasses and films.", "g_per_cm3": 4.87}, "thermal_conductivity": {"method": "Calculated by the harmonic theory of Allen and Feldman, in r²SCAN+rVV10 without spin, by our plane-wave PAW DFT code. That relaxed the cell's atoms again at its volume, to 0.003 eV/Å, and found its force constants by perturbation theory, at 300 eV and Γ. They were interpolated to 4×4×4 wavevectors, with the long-ranged forces of the Born charges. A mode's diffusivity sums its couplings to the others by the heat flux, and we gave that sum's delta function a Gaussian's standard deviation of 0.41 meV, which is four spacings of the lower half of the modes. The modes have Bose–Einstein statistics, and the structure is frozen at every temperature. Anharmonicity, the long free paths of sound waves, any electrons' heat and a film's interfaces are left out.", "known_error": "It usually reads low, and it failed its check on changes. For about 35 chalcogenide glasses and films at room temperature, it gave a median of about 0.75 of the measured value, and 0.6 to 1.15 for eight in ten. Most bulk selenides read about 0.7, as did Ge₂Sb₂Te₅, the best-measured film, while one laboratory's films and two Te-rich glasses mostly read high. It followed the changes among bulk Ge–Ga–Se glasses, but among like tellurides it did worse than assuming none. Other temperatures are unchecked, and many such glasses soften or crystallise below 600 K.", "at_300_k_w_per_m_k": 0.151, "along_x_y_and_z_at_300_k_w_per_m_k": [0.168, 0.127, 0.16], "by_temperature_w_per_m_k": {"100 K": 0.137, "150 K": 0.145, "200 K": 0.149, "250 K": 0.15, "300 K": 0.151, "400 K": 0.152, "500 K": 0.153, "600 K": 0.153}}, "dielectric_response": {"method": "Perturbation theory in r²SCAN+rVV10 by our DFT code, on one shifted k-point, with the ions' part from the harmonic modes at Γ. One soft mode can dominate that part in a cell.", "known_error": "These weren't checked against measurements, and defect levels in a quenched cell's gap can inflate them. In 99 chalcogenide cells the electronic constant was a median 6% above that of a method in VASP, and the static one 9%. In this cell, the program warned that the k-points may be too few for this response.", "electronic_dielectric_constant": 12.2, "static_dielectric_constant": 18.0, "mean_born_charges_e": {"As": 0.03, "Ge": 2.03, "Se": -1.84, "Te": -1.45}}, "run_times": ["r²SCAN+rVV10 relaxation, perturbation theory with a field and Allen–Feldman sums in our DFT code (100 atoms): 1,169 s on 16 vCPUs (AMD EPYC)."]}